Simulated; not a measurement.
{"formula": "Rb2Zr6O13", "space_group": "C2/m", "property": "refractive index and optical absorption", "method": {"name": "r²SCAN by independent particles, moved to HSE06's gap, without excitons, local fields, phonons or spin–orbit coupling", "program": "dft", "known_error": "In our tests on 54 crystals with direct gaps over 1.2 eV, it missed the refractive index measured below the gap by 3% on average, while Abbe numbers were about a quarter too high, and absorption near the edge was often only half the measured."}, "notes": ["The onsets share the error of HSE06's gap. In our tests on 19 crystals other than halides to which it gave over 6 eV, HSE06 missed the measured gap, mostly an edge of absorption, by 0.65 eV on average, and was usually too narrow.", "Coordinates of k are in the reciprocal axes of the conventional cell.", "The remaining notes are on the crystal's structure and ground state.", "The gap in r²SCAN is typically 20 to 30% too narrow, by our tests."], "values": {"refractive_index_at_long_wavelengths": 1.88, "electronic_permittivity": 3.54, "refractive_index_at_589_nm": 1.91, "refractive_index_at_589_nm_by_polarisation": {"along b": 1.88, "along a": 1.9, "perpendicular to the ab plane": 1.96}, "birefringence_at_long_wavelengths": 0.075, "birefringence_at_589_nm": 0.08, "abbe_number": 40, "onset_of_direct_absorption_at_1_per_μm_eV": 6.09, "onset_above_band_gap_eV": 0.04, "onset_of_direct_absorption_at_10_per_μm_eV": 6.38, "direct_absorption_at_589_nm_per_μm": 0, "efficiency_of_an_ideal_solar_cell_0.5_μm_thick_by_direct_absorption_percent": 0.0}, "structure": {"cell": {"a": 17.059, "b": 4.022, "c": 9.856, "beta": 99.17}, "sites": [["Rb", "4i", 0.4562, 0, 0.2507], ["Zr", "4i", 0.1131, 0, 0.093], ["Zr", "4i", 0.1706, 0, 0.4349], ["Zr", "4i", 0.2319, 0, 0.7767], ["O", "2a", 0, 0, 0], ["O", "4i", 0.0783, 0, 0.2899], ["O", "4i", 0.1376, 0, 0.6185], ["O", "4i", 0.1639, 0, 0.9161], ["O", "4i", 0.2357, 0, 0.2429], ["O", "4i", 0.293, 0, 0.5731], ["O", "4i", 0.3545, 0, 0.8832]], "relaxed_in": "r²SCAN", "starting_structure": "a guess, made by putting other elements into another crystal's structure, and relaxing or resizing it with learned potentials"}, "ground_state": {"method": "r²SCAN", "program": "dft", "energy_above_hull_meV_per_atom": 15, "magnetic_order": "none"}, "notes_on_the_results": {"notes": ["Every transition is moved up by 1.09 eV, which makes the least direct gap 6.07 eV, as in HSE06. That is also its band gap, to within 0.02 eV.", "The transition across r²SCAN's least direct gap, at the zone-boundary point k = (0.5, 0.5, −0.5), is weak: its Kane energy 2|p|²/m is 0.18 eV, as a mean over polarisations. The first transition at that point whose mean Kane energy is 1 eV or more lies 0.84 eV higher.", "The polarisations' onsets lie close together: their spread, from where one reaches 1 per μm to where all do, is 0.06 eV.", "Up to 13 eV, the mean ε₂, smoothed by 0.1 eV, has peaks of 5.1 at 7.3 eV and 4.6 at 10.4 eV."]}, "run_times": {"this_property": ["HSE06 single point with band energies (21 atoms, 25 k-points, bands at 6 k-points): 39 s on 16 vCPUs (Intel Xeon).", "r²SCAN single point with independent-particle optics (21 atoms, 60 k-points, 183 bands, k·p interpolation between the k-points): 2.1 min on 4 vCPUs (Intel Xeon).", "r²SCAN single point with independent-particle optics (21 atoms, 60 k-points, 1 k-point for the optics, 73 empty bands): 35 s on 4 vCPUs (Intel Xeon).", "Together these used 21 vCPU-minutes."]}}